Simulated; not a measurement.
{"formula": "Mg4Pd5Sn", "space_group": "P4/mmm", "property": "Mössbauer parameters", "of": {"nucleus": "119Sn"}, "method": {"name": "r²SCAN", "program": "dft", "known_error": "In our tests its isomer shifts missed 27 measured ones by 0.12 mm/s on average, and its splittings were typically a quarter off, and too large for tin(II)."}, "notes": ["The parameters are for atoms at rest. Velocities are for the γ ray of 23.87 keV. The splitting has the sign of eQVzz, for the excited level's tabulated quadrupole moment Q of −132 mb (Stone, IAEA, INDC(NDS)-0833, 2021).", "The isomer shift is against CaSnO₃ or SnO₂, from the density at the nucleus by a straight line that is fitted to the measured shifts of 27 sites. How well it ranks similar crystals hasn't been tested.", "Spin–orbit coupling is left out, which can move the gradients at and beside Sn. In our tests it moved some heavy elements' by next to nothing, and Bi's in Bi₂Se₃ by over half."], "values": {"sites": {"Sn": {"isomer_shift_mm_per_s": 1.75, "quadrupole_splitting_mm_per_s": 0.75, "Vzz_1e21_V_per_m2": -9.0, "asymmetry": 0, "Vzz_axis": "along c"}}}, "structure": {"cell": {"a": 3.21, "c": 15.758}, "sites": [["Mg", "2g", 0, 0, 0.0978], ["Mg", "2g", 0, 0, 0.2932], ["Pd", "1c", 0.5, 0.5, 0], ["Pd", "2h", 0.5, 0.5, 0.1948], ["Pd", "2h", 0.5, 0.5, 0.394], ["Sn", "1b", 0, 0, 0.5]], "relaxed_in": "r²SCAN", "starting_structure": "a calculated one from the Alexandria database"}, "ground_state": {"method": "r²SCAN", "program": "dft", "energy_above_hull_meV_per_atom": 55, "magnetic_order": "none"}, "notes_on_the_results": {"notes": ["By Löwdin's projections, Sn's valence shell holds 1.42 s and 2.85 p electrons, of which the p orbital along the axis of Vzz holds 1.10 electrons, and the two across it 0.88 each on average. These counts move charge from anions to cations, so they compare only between sites with like neighbours, and to about 0.03 electron. In our tests such counts followed large changes of a gradient, but not always those of about 10%. In a few test crystals an s electron was worth about +3.6 mm/s of shift, and a p electron −0.4."]}, "run_times": {"this_property": ["r²SCAN single point with electric field gradients (10 atoms, 2,592 k-points): 15 s on 16 vCPUs (AMD EPYC).", "r²SCAN single point with electric field gradients (10 atoms, 1,176 k-points): 32 s on 4 vCPUs (AMD EPYC).", "r²SCAN single point (10 atoms, 512 k-points): 28 s on 4 vCPUs (AMD EPYC).", "Together these used 8.0 vCPU-minutes."]}}